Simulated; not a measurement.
{"formula": "Ag2SbBr5", "space_group": "Cm", "property": "band gap", "method": {"name": "HSE06, without phonons or spin–orbit coupling, but for the values that name the coupling", "program": "dft", "known_error": "In our tests on 80 compounds of Cu or Ag, HSE06 missed the measured gap by 0.35 eV on average, and was usually too narrow."}, "notes": ["HSE06's band edges were sought on its k-mesh, at points where the ground state's bands lie at or near their edges, and where its own levels pointed to a narrower gap. So a place that symmetry doesn't fix is usually taken from those bands, and is only rough.", "The change that spin–orbit coupling makes to the gap is from HSE06 made self-consistent with it.", "Coordinates of k are in the reciprocal axes of the conventional cell."], "values": {"band_gap_eV": 2.86, "gap_type": "indirect", "valence_top_at": "near k = (0, 0.29, 0.5)", "conduction_bottom_at": "zone-boundary point k = (1, 0, 0)", "least_direct_gap_eV": 3.08, "least_direct_gap_at": "zone-boundary point k = (1, 0, 0)", "band_gap_with_spin_orbit_eV": 2.79, "least_direct_gap_with_spin_orbit_eV": 3.04}, "structure": {"cell": {"a": 12.582, "b": 7.381, "c": 6.17, "beta": 119.03}, "sites": [["Ag", "4b", 0, 0.2217, 0], ["Sb", "2a", 0.3501, 0, 0.3212], ["Br", "2a", 0.1591, 0, 0.8747], ["Br", "2a", 0.5639, 0, 0.8347], ["Br", "2a", 0.918, 0, 0.1966], ["Br", "4b", 0.2654, 0.2506, 0.4783]], "relaxed_in": "r²SCAN+rVV10", "starting_structure": "a calculated one from the Alexandria database"}, "ground_state": {"method": "r²SCAN+rVV10", "program": "dft", "energy_above_hull_meV_per_atom": 89, "band_gap_eV": 2.1, "band_gap_with_spin_orbit_eV": 2.04, "magnetic_order": "none"}, "notes_on_the_results": {"notes": ["The remaining notes are on the crystal's structure and ground state.", "The crystal's relaxation began in space group P1 with 8 atoms in the primitive cell, and ended within 0.03 Å of the higher symmetry of space group Cm."]}, "run_times": {"this_property": ["HSE06 single point with band energies, 2 runs (8 atoms): 6 s (16 k-points, bands at 1 k-point) and 30 s (45 k-points, bands at 10 k-points) on 16 vCPUs.", "HSE06+SOC single point with band energies (8 atoms, 16 k-points, bands at 1 k-point): 93 s on 16 vCPUs (Intel Xeon).", "Together these used 34 vCPU-minutes."]}}